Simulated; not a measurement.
{"formula": "TlAl(SO4)2", "space_group": "P-3m1", "property": "band gap under pressure", "method": {"name": "r²SCAN, from cells of slightly less and more volume with the shape and atoms relaxed, at 0 K", "program": "dft", "known_error": "In our tests of r²SCAN on nine mostly stiff crystals without moments, the gap's dE/d ln V was on average 1.0 eV from the measured one and its dE/dP 7 meV per GPa, though a soft crystal's error per GPa can be many times that."}, "notes": ["The slopes leave out spin–orbit coupling, which can change them.", "The remaining notes are on the crystal's structure and ground state.", "The gap in r²SCAN is typically 20 to 30% too narrow, by our tests.", "With spin–orbit coupling a gap in r²SCAN is usually too narrow, so it needn't be nearer the real one than the gap without."], "caution": "Some of these results are doubtful; see the notes after them.", "structure": {"cell": {"a": 4.992, "c": 8.017}, "sites": [["Tl", "1a", 0, 0, 0], ["Al", "1b", 0, 0, 0.5], ["S", "2d", "1/3", "2/3", 0.2977], ["O", "2d", "1/3", "2/3", 0.1168], ["O", "6i", 0.1727, 0.8273, 0.3596]], "relaxed_in": "r²SCAN", "starting_structure": "a calculated one from the Materials Cloud three-dimensional crystals database, as copied in the data set Massive Atomic Diversity"}, "values": {"gap_slope_with_pressure_meV_per_GPa": 186, "gap_slope_with_log_volume_eV": -6.4, "least_direct_gap_slope_with_log_volume_eV": -6.4, "hydrostatic_bulk_modulus_GPa": 34.5}, "ground_state": {"method": "r²SCAN", "program": "dft", "energy_above_hull_meV_per_atom": 36, "band_gap_eV": 5.62, "band_gap_with_spin_orbit_eV": 5.28, "magnetic_order": "none"}, "notes_on_the_results": {"notes": ["With 2% less and more volume (steps of 0.02 in ln V), and the shape and atoms relaxed, the pressure changes by +0.73 and −0.65 GPa, which is a bulk modulus of 34.5 GPa. Each 1% of volume changes a by 0.08% and c by 0.84%.", "The r²SCAN gap changes by +130 meV when squeezed and by −126 meV when stretched, so dE/d ln V is −6.40 eV and dE/dP is 185.6 meV per GPa.", "The gap stays direct, so the least direct gap has nearly the same slope.", "A small strain leads to a lower energy, so the structure may be unstable, and these results are for it with its symmetry kept.", "The remaining notes are on the crystal's structure and ground state.", "The crystal lies 36 meV per atom above another structure of this formula, one built by analogy with a form of RbAlS₂O₈, in space group P-3."]}, "run_times": {"this_property": ["r²SCAN relaxation in a fixed cell, 5 runs (12 atoms, 288 k-points): from 6 s (1 step) to 9 s (5 steps) on 16 vCPUs (AMD EPYC), summing to 37 s.", "r²SCAN single point with band energies, 3 runs (12 atoms, 75 k-points, bands at 24 k-points): 8 to 10 s each on 4 vCPUs (AMD EPYC), summing to 27 s.", "Together these used 12 vCPU-minutes."]}}